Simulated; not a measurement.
{"series": "Ti(CH3CH(CH2)CH3)F3* (CH3CH(CH2)CH3 is isobutyl, C4H9), on the clean faces of conductors", "what_changes": "the face", "about": "These values are gathered from the members' own records, and the series may have further members that aren't given here. A pair of members is compared in the methods that have both. The methods disagree on it if two put it in opposite orders, each by more than any stated margin, and it's otherwise too close to tell if one is within that margin. Signs are counted likewise. A percentage is null where the mean size is within the margin. Agreement between methods doesn't show that they're right.", "quantities": [{"quantity": "the energy of Ti(solid) + 4 CH4(g) + 3 HF(g) → Ti(CH3CH(CH2)CH3)F3* + 5 H2(g), in eV", "methods_and_checks": ["Plane-wave PAW DFT. rev-vdW-DF2 made the structures and vibrations, from starts that learned potentials proposed, and r²SCAN+rVV10, optB88-vdW and RPBE are single points on those structures. optB88-vdW is close kin to rev-vdW-DF2, so their agreement shows little, and RPBE has no dispersion, so it binds large fragments too weakly. A star marks what is adsorbed. Each fragment is alone in its cell on a clean face, where a film that grows is crowded and rough. Energies are electronic, with no zero-point energy unless they say so. Against 9 binding energies of H, O and small molecules on Ru, Rh and Ir, derived from measurements, the mean absolute error was 0.33 eV (29% of the mean size) in rev-vdW-DF2, 0.49 (43%) in r²SCAN+rVV10, 0.33 (29%) in optB88-vdW and 0.29 (25%) in RPBE. In rev-vdW-DF2, all of them were too strong. RPBE's error is mostly that of NH₃ and two alkanes, which it binds too weakly or not at all. In rev-vdW-DF2, 7 differences between them of over 0.2 eV (0.61 on average) were 25% off, and 100% had the right sign. So rev-vdW-DF2 missed our pass mark (0.2 eV and 25%, with differences under 50% off and 85% right in sign). Trends between faces are barely tested. No measured case had a halogen, a precursor or a large ligand, or was on Mo or a compound. In all 26 whole reactions that were checked against tabulated enthalpies (of metal halides, carbonyls and RuO₄), all four methods put the way from the gaseous precursor to the film too far uphill, by a mean 1.6 to 1.9 eV a molecule (47% to 57% of the mean size). Their spread doesn't show this error, and how it's shared among the steps is unknown."], "members": [{"member": "Al₃Ti(110)", "rev-vdW-DF2": -4.0, "r²SCAN+rVV10": -4.21, "optB88-vdW": -4.38, "RPBE": -1.95}, {"member": "γ-TiAl(110)", "rev-vdW-DF2": -4.16, "r²SCAN+rVV10": -4.48, "optB88-vdW": -4.56, "RPBE": -2.27}], "agreement": {"margin": 0.05, "all methods but RPBE": {"on_each_member's_sign": {"agree": 2, "disagree": 0}, "on_each_pair's_order": {"agree": 1, "disagree": 0}}, "all methods": {"on_each_member's_sign": {"agree": 2, "disagree": 0}, "on_each_pair's_order": {"agree": 1, "disagree": 0}}, "r²SCAN+rVV10 against rev-vdW-DF2": {"on_each_member's_sign": {"agree": 2, "disagree": 0}, "on_each_pair's_order": {"agree": 1, "disagree": 0}, "mean_difference": -0.265, "mean_absolute_difference_as_percent_of_the_mean_size": 6.5, "mean_absolute_difference_in_changes_between_members_as_percent_of_their_mean_size": 68.8}, "optB88-vdW against rev-vdW-DF2": {"on_each_member's_sign": {"agree": 2, "disagree": 0}, "on_each_pair's_order": {"agree": 1, "disagree": 0}, "mean_difference": -0.39, "mean_absolute_difference_as_percent_of_the_mean_size": 9.6, "mean_absolute_difference_in_changes_between_members_as_percent_of_their_mean_size": 12.5}, "RPBE against rev-vdW-DF2": {"on_each_member's_sign": {"agree": 2, "disagree": 0}, "on_each_pair's_order": {"agree": 1, "disagree": 0}, "mean_difference": 1.97, "mean_absolute_difference_as_percent_of_the_mean_size": 48.3, "mean_absolute_difference_in_changes_between_members_as_percent_of_their_mean_size": 100.0}}}]}